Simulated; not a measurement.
{"formula": "ScMg4In5", "space_group": "P4/mmm", "property": "plasma frequency and Fermi velocity", "method": {"name": "r²SCAN", "program": "The DFT code and BoltzTraP2 26.3.1", "known_error": "In our tests on 28 metals, its plasma frequencies missed the measured ones by 13% in the median and were mostly too high, most of all in the magnets Fe and FeSn, at 1.7 and 2.6 times the measured."}, "notes": ["BoltzTraP2 interpolated the bands from 870 irreducible k-points. The sums over the Fermi surface are at 300 K, without spin–orbit coupling. The plasma frequency is Drude's, unscreened. All electrons are taken to have one mean free path λ, which isn't calculated. Correlations that make electrons heavier are left out.", "These are the figures of the magnetic order that is given, and can change much with that order.", "The remaining notes are on the crystal's structure and ground state.", "r²SCAN can give a metal moments that are too large, or that the real one lacks, and can choose the wrong order."], "structure": {"cell": {"a": 3.23, "c": 21.636}, "sites": [["Sc", "1a", 0, 0, 0], ["Mg", "2g", 0, 0, 0.1981], ["Mg", "2g", 0, 0, 0.3997], ["In", "1d", 0.5, 0.5, 0.5], ["In", "2h", 0.5, 0.5, 0.0994], ["In", "2h", 0.5, 0.5, 0.2987]], "relaxed_in": "r²SCAN", "starting_structure": "a calculated one from the Alexandria database"}, "values": {"plasma_frequency_eV": 5.89, "rms_fermi_velocity_1e5_m_per_s": 8.87, "resistivity_times_mean_free_path_1e-16_ohm_m2": 13.8, "lowest_plasma_frequency_eV": 3.81, "highest_plasma_frequency_eV": 6.69, "resistivity_times_mean_free_path_along_best_axis_1e-16_ohm_m2": 11.2, "resistivity_times_mean_free_path_along_worst_axis_1e-16_ohm_m2": 26.7}, "ground_state": {"method": "r²SCAN", "program": "dft", "energy_above_hull_meV_per_atom": 47, "magnetic_order": "antiferromagnetic"}, "notes_on_the_results": {"notes": ["The plasma frequency is 6.69 eV in the ab plane and 3.81 along c, with a root mean square of 5.89. On their own k-mesh, these sums have 0.38 states per eV and atom at the Fermi level.", "The resistivity times λ is 11.2 × 10⁻¹⁶ Ω m² in the ab plane and 26.7 along c, with a harmonic mean of 13.8."]}, "run_times": {"this_property": ["r²SCAN single point with band energies, 10 runs (20 atoms, 242 k-points, spin-polarised): from 27 s (bands at 36 k-points) to 3.0 min (bands at 320 k-points) on 16 vCPUs (AMD EPYC), summing to 19 min.", "BoltzTraP2, band interpolation and Boltzmann transport, 5 runs (20 atoms): from 15 s (28 bands, 36 irreducible k-points) to 39 s (34 bands, 870 irreducible k-points) on 4 vCPUs (AMD EPYC), summing to 2.1 min.", "Together these used 5.3 vCPU-hours."]}}